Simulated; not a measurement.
{"formula": "PbBiSbO6", "space_group": "P-31c", "property": "effective masses", "method": {"name": "r²SCAN without spin–orbit coupling or phonons, as the bare bands' conductivity masses, averaged over each edge's carriers at 300 K", "program": "The DFT code and BoltzTraP2 26.3.1", "known_error": "Without spin–orbit coupling, masses in compounds of Tl, Pb, Bi, Po or At can be far off, and in our tests on two lead chalcogenides were about four times the measured ones or more."}, "notes": ["A carrier's mass is the harmonic mean over directions.", "The distance to the next band is the least at one k-point, among the states within 0.1 eV of the edge.", "Spin–orbit coupling on its heavy atoms can change the masses markedly.", "Coordinates of k are in the reciprocal axes of the conventional cell.", "The remaining notes are on the crystal's structure and ground state.", "The gap in r²SCAN is typically 20 to 30% too narrow, by our tests.", "With spin–orbit coupling a gap in r²SCAN is usually too narrow, so it needn't be nearer the real one than the gap without."], "structure": {"cell": {"a": 5.491, "c": 9.83}, "sites": [["Pb", "2c", "1/3", "2/3", 0.25], ["Bi", "2b", 0, 0, 0], ["Sb", "2d", "2/3", "1/3", 0.25], ["O", "12i", 0.0243, 0.3716, 0.6368]], "relaxed_in": "r²SCAN", "starting_structure": "a calculated one from the Alexandria database"}, "values": {"electron_mass_mₑ": 0.5, "electron_masses_by_direction_mₑ": {"in the ab plane": 0.47, "along c": 0.58}, "electron_density_of_states_mass_mₑ": 0.48, "effective_density_of_conduction_states_at_300_K_per_cm3": 8.4e+18, "conduction_bottom_at": "Γ", "distance_to_the_next_conduction_band_eV": 0.8, "hole_mass_mₑ": 0.72, "hole_masses_by_direction_mₑ": {"in the ab plane": 0.77, "along c": 0.64}, "hole_density_of_states_mass_mₑ": 1.1, "effective_density_of_valence_states_at_300_K_per_cm3": 2.9e+19, "valence_top_at": "near k = (0.34, 0.33, 0.33)", "distance_to_the_next_valence_band_eV": 0.9}, "ground_state": {"method": "r²SCAN", "program": "dft", "energy_above_hull_meV_per_atom": 37, "magnetic_order": "none"}, "run_times": {"this_property": ["r²SCAN single point with band energies, 2 runs (18 atoms, 48 k-points): 21 s (bands at 1 k-point) and 43 s (bands at 40 k-points) on 4 vCPUs (Intel Xeon).", "r²SCAN single point with band energies, 4 runs (18 atoms, 48 k-points): from 14 s (bands at 224 k-points) to 60 s (bands at 95 k-points) on 16 vCPUs, summing to 2.4 min.", "BoltzTraP2, band interpolation and Boltzmann transport (18 atoms, 2 bands, 319 irreducible k-points): 4 s on 4 vCPUs (Intel Xeon).", "Together these used 43 vCPU-minutes."]}}